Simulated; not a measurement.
{"formula": "ErCo3Si2", "space_group": "Imma", "property": "Bader charges", "method": {"name": "r²SCAN, with Bader's analysis of the density", "program": "our DFT code", "known_error": "In our tests on ten compounds of lanthanides with 4f in the core, our DFT code's charge on the lanthanide was 0.03 to 0.08 e higher than VASP's, and no other element's differed by more."}, "notes": ["A Bader charge is not an oxidation state: in a salt it's usually smaller, and in an alloy it also counts how the atoms share the space.", "Our own script averages the atoms' charges, and gives any maximum of the density on a bond between two like atoms of a non-metal or metalloid to those atoms.", "Electrons between the atoms, as in an electride, count as an atom's unless the density has a maximum there.", "The remaining notes are on the crystal's structure and ground state.", "Er is calculated as trivalent, with its 4f electrons held in the core, so their moment and levels are left out. Its PAW file is pslibrary's, regenerated with an added f projector that was set by agreement with VASP.", "r²SCAN puts the magnetic metals Cr, Fe and Co too low in energy beside many of their compounds, so one that has been made can seem unstable, most of all where that element is among its competing phases."], "values": {"mean_charges_e": {"Er": 1.62, "Co": -0.65, "Si": 0.17}, "mean_basin_volumes_Å3": {"Er": 14.5, "Co": 13.4, "Si": 11.9}}, "structure": {"cell": {"a": 6.781, "b": 8.943, "c": 5.183}, "sites": [["Er", "4e", 0, 0.25, 0.715], ["Co", "4c", 0.25, 0.25, 0.25], ["Co", "8f", 0.2786, 0, 0], ["Si", "8h", 0, 0.08, 0.2028]], "relaxed_in": "r²SCAN", "starting_structure": "a calculated one from the Materials Project"}, "ground_state": {"method": "r²SCAN", "program": "our DFT code", "energy_above_hull_meV_per_atom": 15, "magnetic_order_without_4f_moments": "none"}, "run_times": {"this_property": ["Our DFT code, r²SCAN single point with Bader charges (12 atoms, 600 k-points): 20 s on 16 vCPUs (AMD EPYC)."]}}